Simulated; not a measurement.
{"formula": "Sr3Sn2N2", "space_group": "P2_1/m", "property": "Mössbauer parameters", "of": {"nucleus": "119Sn"}, "method": {"name": "r²SCAN+rVV10", "program": "dft", "known_error": "In our tests its isomer shifts missed 27 measured ones by 0.12 mm/s on average, and its splittings were typically a quarter off, and too large for tin(II)."}, "notes": ["The parameters are for atoms at rest. Velocities are for the γ ray of 23.87 keV. The splitting has the sign of eQVzz, for the excited level's tabulated quadrupole moment Q of −132 mb (Stone, IAEA, INDC(NDS)-0833, 2021). A site's number counts its element's sites in the structure's order.", "The isomer shift is against CaSnO₃ or SnO₂, from the density at the nucleus by a straight line that is fitted to the measured shifts of 27 sites. How well it ranks similar crystals hasn't been tested.", "Spin–orbit coupling is left out, which can move the gradients at and beside Sn. In our tests it moved some heavy elements' by next to nothing, and Bi's in Bi₂Se₃ by over half.", "Where the asymmetry is near 1, the signs and Vzz's axis say little."], "structure": {"cell": {"a": 9.384, "b": 3.971, "c": 9.975, "beta": 111.52}, "sites": [["Sr", "2e", 0.0116, 0.25, 0.1642], ["Sr", "2e", 0.6381, 0.25, 0.8583], ["Sr", "2e", 0.8326, 0.25, 0.4472], ["Sn", "2e", 0.2732, 0.25, 0.8487], ["Sn", "2e", 0.3966, 0.25, 0.4347], ["N", "2e", 0.0669, 0.25, 0.6696], ["N", "2e", 0.1797, 0.25, 0.0124]], "relaxed_in": "r²SCAN+rVV10", "starting_structure": "a guess, made by putting other elements into another crystal's structure, and relaxing or resizing it with learned potentials"}, "values": {"sites": {"Sn1": {"isomer_shift_mm_per_s": 1.93, "quadrupole_splitting_mm_per_s": 1.66, "Vzz_1e21_V_per_m2": -17.5, "asymmetry": 0.94, "Vzz_axis": "at 45° to its shortest bond (to N)"}, "Sn2": {"isomer_shift_mm_per_s": 2.12, "quadrupole_splitting_mm_per_s": 0.59, "Vzz_1e21_V_per_m2": -6.62, "asymmetry": 0.65, "Vzz_axis": "at 47° to its shortest bond (to Sn)"}}, "mean_isomer_shift_mm_per_s": 2.02}, "ground_state": {"method": "r²SCAN+rVV10", "program": "dft", "energy_above_hull_meV_per_atom": 30, "magnetic_order": "none"}, "notes_on_the_results": {"notes": ["At Sn2, a coarser mesh of k-points changes the quadrupole splitting by 0.09 mm/s.", "By Löwdin's projections, Sn1's valence shell holds 1.25 s and 2.27 p electrons, of which the p orbital along the axis of Vzz holds 0.85 electrons, and the two across it 0.71 each on average; Sn2's valence shell holds 1.35 s and 2.84 p electrons, of which the p orbital along the axis of Vzz holds 0.99 electrons, and the two across it 0.92 each on average. These counts move charge from anions to cations, so they compare only between sites with like neighbours, and to about 0.03 electron. In our tests an imbalance of under 0.2 electron followed the gradient poorly. In a few test crystals an s electron was worth about +3.6 mm/s of shift, and a p electron −0.4."]}, "run_times": {"this_property": ["r²SCAN+rVV10 single point with electric field gradients, 2 runs (14 atoms): 14 s (270 k-points) and 22 s (528 k-points) on 16 vCPUs (AMD EPYC).", "r²SCAN+rVV10 single point (14 atoms, 270 k-points): 29 s on 16 vCPUs (AMD EPYC).", "Together these used 17 vCPU-minutes."]}}